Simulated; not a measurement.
{"formula": "Mg6RhAu3", "space_group": "P2_1/m", "property": "orbital make-up of the electronic states", "method": {"name": "r²SCAN, with Löwdin's projections of the states", "program": "our DFT code", "known_error": "In our tests on 61 crystals, our DFT code and VASP agreed within 0.05 eV on a centre and 1 point on a share nine times in ten, but another choice of orbitals often changes a share by 10 to 60% of itself, and typically moves a centre by 0.1 eV, or by 0.3 for an early metal's d and 0.7 for a metal's p."}, "notes": ["Our DFT code projects the states on free atoms' orbitals, made orthogonal by Löwdin's method, and our own script averages over energy, so counts and shares are approximate.", "A shell's centre is the mean energy of the middle 80% of its filled states, over all its element's atoms, and its marks are the means around their 10% and 90% points. Its count includes its share of the bonds, so a formally empty shell has one too.", "Energies are from the Fermi level, and states are counted down to −12 eV. A shell may have gaps between its marks, so its centre is a mean and needn't be a level. Weight in a distant band can pull a mark far out, and the centre too.", "Densities of states are of both spins, and are converged to about 5%, except beside narrow peaks and in dips. Those at the Fermi level are averaged over about 0.1 eV, so beside a steep edge they take in its tail.", "These states are calculated without spin–orbit coupling, which would split Au 5d."], "caution": "Some of these results are doubtful; see the notes after them.", "structure": {"cell": {"a": 7.876, "b": 4.648, "c": 10.055, "beta": 108.31}, "sites": [["Mg", "2e", 0.0297, 0.25, 0.4104], ["Mg", "2e", 0.2666, 0.25, 0.0005], ["Mg", "2e", 0.3518, 0.25, 0.3065], ["Mg", "2e", 0.4207, 0.25, 0.614], ["Mg", "2e", 0.6462, 0.25, 0.1803], ["Mg", "2e", 0.8514, 0.25, 0.8265], ["Rh", "2e", 0.5467, 0.25, 0.8924], ["Au", "2e", 0.141, 0.25, 0.7143], ["Au", "2e", 0.7353, 0.25, 0.5302], ["Au", "2e", 0.9596, 0.25, 0.1143]], "relaxed_in": "r²SCAN", "starting_structure": "a calculated one from the Alexandria database"}, "values": {"filled_shells": {"Rh 4d": {"electrons_per_atom": 9.0, "centre_eV": -2.03, "lower_mark_eV": -3.2, "upper_mark_eV": -1.1}, "Au 5d": {"electrons_per_atom": 9.8, "centre_eV": -5.12, "lower_mark_eV": -6.0, "upper_mark_eV": -4.1}}, "states_at_the_fermi_level_per_eV_per_atom": 0.28, "mean_states_per_eV_per_atom_in_ranges_from_the_fermi_level": {"−1.5 to 0 eV": 0.37, "−0.3 to 0 eV": 0.31, "0 to 0.3 eV": 0.26, "0 to 1.5 eV": 0.29}, "shares_at_the_fermi_level_percent": {"Rh 4d": 14, "Au 5d": 4, "the rest": 82}, "states_at_the_fermi_level_per_eV_per_atom_of_its_element": {"Rh 4d": 0.38, "Au 5d": 0.041}}, "ground_state": {"method": "r²SCAN", "program": "our DFT code", "energy_above_hull_meV_per_atom": 37, "magnetic_order": "none"}, "notes_on_the_results": {"notes": ["Within 1.5 eV of the Fermi level the density of states, per eV and atom and averaged over about 0.1 eV, is highest (0.58) at the lower end of that range. Within 1.5 eV of the Fermi level it is lowest (0.26) at +1.15 eV.", "The rest of the states lies in shells that aren't named, such as most elements' outer s, or in no orbital, as between the atoms. At the Fermi level it is so large that the named shells are a poor description. Most metals' empty p shells aren't projected on, so their neighbours' counts and shares take in part of that weight."]}, "run_times": {"this_property": ["Our DFT code, r²SCAN single point with density of states (20 atoms, 160 k-points, 882-point k-mesh for the density of states): 53 s on 16 vCPUs (AMD EPYC)."]}}